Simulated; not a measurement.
{"formula": "Ti2AlN", "space_group": "P6_3/mmc", "property": "relaxed structure and ground state", "method": {"name": "HSEsol", "program": "dft", "in_general": "The crystal is relaxed with density functional theory in a plane-wave PAW code, using HSEsol, a hybrid of PBEsol with a quarter of exact exchange at short range, with spin. DFT starts from a learned potential's guess (PET-MAD or PET-OMat) where that lies near the starting structure, and from the starting structure too where the guess goes far. A few collinear magnetic orders are tried wherever a moment survives, and the relaxation keeps the starting symmetry unless such an order lowers it. All this is at 0 K, for perfectly ordered crystals, without zero-point energy, spin–orbit coupling, a Hubbard U or long-range dispersion forces. Here r²SCAN relaxes each crystal first and searches its magnetic orders. HSEsol then relaxes it again on a coarser k-mesh, and its energy is corrected to the usual mesh by the change that r²SCAN shows between the two. In HSE06, where we tested it, that leaves an error of about 2 meV per atom in an insulator, and up to 20 in a metal. Where both functionals give a crystal no moments and a gap of over 0.15 eV, and r²SCAN shows that the coarser mesh displaces its structure, that is corrected in the same way.", "caveats": ["HSEsol keeps HSE06's screening length, which HSE06's authors chose partly by its agreement with 13 solids' measured band gaps."]}, "notes": ["HSEsol began from r²SCAN's result, and ran on a coarser k-mesh. Its energy is corrected to the usual mesh by the change that r²SCAN shows between the two, which in a metal leaves it uncertain by 5 to 20 meV per atom."], "structure": {"cell": {"a": 2.942, "c": 13.49}, "sites": [["Ti", "4f", "1/3", "2/3", 0.5855], ["Al", "2c", "1/3", "2/3", 0.25], ["N", "2a", 0, 0, 0]], "relaxed_in": "HSEsol", "starting_structure": "a calculated one from the Materials Project", "before_relaxation": {"space_group": "P6_3/mmc", "cell": {"a": 2.98, "c": 13.624}, "sites": [["Ti", "4f", "1/3", "2/3", 0.5858], ["Al", "2c", "1/3", "2/3", 0.25], ["N", "2a", 0, 0, 0]]}}, "values": {"volume_Å3_per_atom": 12.64, "density_g_per_cm3": 4.49, "formation_energy_eV_per_atom": -1.349, "band_gap_eV": 0.0, "magnetic_order": "none"}, "notes_on_the_results": {"notes": ["Relaxed Ti₂AlN: space group P6_3/mmc, 8 atoms in the primitive cell, 12.64 Å³ per atom, 4.49 g/cm³", "Neighbours: Ti has 3 N at 2.05 Å, 3 Al at 2.79 Å and 9 Ti (3 at 2.87 and 6 at 2.94 Å). Al has 6 Ti at 2.79 Å and 6 Al at 2.94 Å [anticuboctahedron]. N has 6 Ti at 2.05 Å [NTi₆ octahedron].", "Formation energy: −1.349 eV per atom, from ω-Ti (space group P6/mmm, ferrimagnetic in the lowest state that our search found in HSEsol, unlike the real metal; HSEsol puts this form 27 meV per atom lower than hcp Ti), fcc Al (space group Fm-3m) and N₂ molecules.", "Magnetism: no moments. No lower state with moments came from a search in r²SCAN, or from a start with high spins in HSEsol.", "r²SCAN had relaxed the crystal to 13.06 Å³ per atom.", "Band gap (HSEsol): none, so it is a metal."]}, "run_times": {"this_calculation": ["r²SCAN single point, 7 runs (8 atoms): from 6 s (162 k-points) to 17 s (1,156 k-points) on 4 vCPUs (Intel Xeon), summing to 82 s.", "r²SCAN relaxation (8 atoms, 441 k-points, 6 steps): 20 s on 4 vCPUs (Intel Xeon).", "r²SCAN relaxation (8 atoms, 1,156 k-points, 4 steps): 8 s on 16 vCPUs (Intel Xeon).", "HSEsol single point, 4 runs (8 atoms, 162 k-points): from 30 s to 58 s on 16 vCPUs, summing to 3.1 min.", "PBEsol+U single point, 2 runs (8 atoms, 50 k-points, spin-polarised): 6 to 7 s each on 4 vCPUs (Intel Xeon).", "PBEsol+U search for the lowest filling of the orbitals (8 atoms, 50 k-points, spin-polarised, light settings): 24 s on 4 vCPUs (Intel Xeon).", "HSEsol relaxation (8 atoms, 162 k-points, 5 steps): 59 s on 16 vCPUs (AMD EPYC).", "Together these used 76 vCPU-minutes."]}}